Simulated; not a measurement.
{"formula": "SrRhZn3", "space_group": "P4/nmm", "property": "barrier to an atom's migration", "of": {"atom": "Zn", "mechanism": "interstitial", "path": "the easiest"}, "method": {"name": "r²SCAN in a supercell, on paths from nudged elastic bands in the learned potential PET-MAD", "program": "The DFT code, with UPET 0.3.1 and ASE 3.30 for the paths", "known_error": ""}, "notes": ["The barrier is the least energy, above the lowest form of one isolated interstitial, at which the hops that were found join into an endless path. The energy to make the interstitial, its binding to other defects, and zero-point motion are left out.", "The supercell has 80 atoms and repeats every 12.8 Å, with the crystal's lattice held. The interstitial is neutral, since the crystal is a metal.", "The potential's own figures and the hops' lengths come from structures that the learned potential PET-MAD relaxed and DFT didn't. The potential was trained on r²SCAN.", "The limiting hop is that of DFT's path, and needn't be the one that sets the potential's own barrier.", "An element's sites are numbered in the order in which the structure lists them.", "The search follows a limited number of forms and hops, and can miss a lower path.", "Fixed settings of the search for hops, unless a run says otherwise: BFGS relaxes the defect's forms to 0.015 eV/Å or for 150 steps, whichever comes first. Each hop is first relaxed halfway along, in up to 5 of the roomiest ways past the atoms in between. Only hops that may bear on a barrier, and a few more, get a band, by one of those ways. Another way gets one only if its middle lies below that band's top, so a lower way can be missed. A band starts with 5 to 9 images between its ends, and has springs of 1 eV/Å² and the improved tangent. FIRE moves it to 0.3 eV/Å or for 25 steps, and then, with its top image climbing and looser limits for the others, to 0.04 eV/Å or for 80 steps. A band that passes a resting place is split there. A top image that hasn't settled is then moved on its own, by BFGS. A hop is given up if its ends relax to other places, if over 0.12 eV/Å is left on its top image, or if an atom jumps over 2.2 Å between images. In a larger cell BFGS relaxes each form and saddle to 0.01 eV/Å or for 110 steps, with a saddle kept from moving along its unstable mode, or along its band if none is found. It counts as lost there if its fastest atom's distance to one of its 4 nearest neighbours changes by over 0.3 Å. Any band still running 120 minutes into the search is stopped, and so is any relaxation at 180 minutes.", "Fixed settings of the denser bands in PET-MAD: up to 12 hops that still have no saddle, and may decide the easiest path or the barrier that was asked for, get such bands from two starts, and keep the lower. Those have 7 to 35 images between their ends, whatever number the run has set, and springs of 5 eV/Å². FIRE moves them whole for up to 250 steps, and only then do their top images climb, by BFGS. They are given up 220 minutes into the search, and in this potential the search's other two limits on time are 180 minutes longer than usual.", "Fixed settings of DFT's correction of a hop: it takes up to 10 quasi-Newton steps, which start from the potential's force constants and move no atom over 0.2 Å. They end once the next is predicted to change the energy by under 0.02 eV, or 0.06 after the last that is allowed, and that change is added. A saddle whose first forces reach 0.15 eV/Å (rms) is also tested by a step off it, if any step is left."], "caution": "Some of these results are doubtful; see the notes after them.", "values": {"barrier_eV": 0.82, "path_crosses_the_crystal": "in the ab plane", "hops_calculated_in_DFT": [{"between": "form A and form A", "length_Å": 3.19, "direction": "along a", "saddle_above_the_lowest_form_eV": 0.82}, {"between": "form A and form B", "atoms_move_by_Å": [2.78, 1.18], "saddle_above_the_lowest_form_eV": 1.08}, {"between": "form B and form B", "atoms_move_by_Å": [1.52, 1.19, 1.18], "saddle_above_the_lowest_form_eV": 1.1}, {"between": "form A and form A", "atoms_move_by_Å": [2.42, 2.42], "saddle_above_the_lowest_form_eV": 1.27}, {"between": "form A and form A", "atoms_move_by_Å": [2.53, 2.52], "saddle_above_the_lowest_form_eV": 1.34}], "neighbours_of_the_moving_atom": {"at_the_limiting_saddle": "3 Zn at 2.28 to 2.49 Å and 2 Rh at 2.52 to 2.89 Å", "nearest_other_atom_there": "Sr at 2.81 Å"}, "by_the_learned_potential_alone": {"barrier_without_size_correction_eV": 0.58, "energies_along_the_limiting_hop_without_size_correction_eV": [0.03, 0.1, 0.58, 0.98, 1.07, 0.94, 0.45, 0.09, 0.03], "limiting_hop_bows_by_Å": 0.9}}, "structure": {"origin_choice": 2, "cell": {"a": 6.386, "c": 5.05}, "sites": [["Sr", "2a", 0.75, 0.25, 0], ["Rh", "2c", 0.25, 0.25, 0.3121], ["Zn", "2c", 0.25, 0.25, 0.8219], ["Zn", "4e", 0, 0, 0.5]], "relaxed_in": "r²SCAN", "starting_structure": "a calculated one from the Open Quantum Materials Database"}, "ground_state": {"method": "r²SCAN", "program": "dft", "energy_above_hull_meV_per_atom": 4, "magnetic_order": "none"}, "notes_on_the_results": {"notes": ["As the potential relaxes it in this supercell, without DFT, the interstitial can rest in several forms. Form A is at (0.00, 0.00, 0.00), with 4 Zn at 2.52 to 2.60 Å, 2 Rh at 2.57 Å and 2 Sr at 2.83 Å. Form B, which is 0.39 eV higher, is a pair of Zn atoms 2.36 Å apart, in place of one on a site of Zn2.", "The search sought no hop to a further resting place, which the potential alone puts 0.91 eV above the lowest form in the cell of 80 atoms. That is below the potential's own top for the 0.82 eV hop, so a path by way of it might be lower.", "The barrier isn't corrected for the strain between the defect and its periodic copies, which is often worth 0.1 eV. The potential's correction, from a cell of 320 atoms (18.1 Å), wasn't applied, since the potential misses r²SCAN's energy for a form or saddle here by over 0.2 eV. The potential's own barrier is about the same in both cells, at 0.58 and 0.60 eV.", "On the potential's interstitial and saddle, r²SCAN found forces of 0.06 eV/Å (rms). Relaxing them in r²SCAN moved atoms by up to 0.20 Å. That took 3 steps for the interstitial and 2 steps for the saddle.", "Of 15 candidate hops, the potential has a finished band for 11. The search dropped 4 of the 15 beforehand, for lying over about 5 eV halfway or for sliding to another resting place. With no correction for the cell's size, it has the limiting hop's top at 1.07 eV. The lowest hop that this calculation left to the potential is one from form A to form A, in which 2 atoms move together, by 2.42 and 2.42 Å, with its top at 1.12 eV.", "Joining hops into one network in all three directions takes 1.08 eV, by a calculation that rests partly on structures which only the potential relaxed.", "In the supercell the potential has 0.58 eV for the saddle that limits its own easiest path, and on the same structures, with no atom moved, a second potential, PET-OMat, has 0.55 eV."]}, "run_times": {"this_property": ["The learned potential PET-MAD, relaxations and nudged elastic bands for an interstitial's hops, then single points of the smaller cell in PET-OMat (81 atoms, at least 11 paths, minima and saddles relaxed again with 321 atoms): 48 min on 16 vCPUs (AMD EPYC).", "The learned potential PET-MAD, finite-difference Hessian to precondition DFT's steps, 6 runs (81 atoms): 58 to 70 s each on 4 vCPUs, summing to 6.3 min.", "r²SCAN single point, 17 runs (81 atoms, 32 k-points): 68 s to 6.1 min each on 16 vCPUs, summing to 41 min.", "Together these used 24 vCPU-hours."]}}